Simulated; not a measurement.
{"formula": "Y3Pt4Ga4", "space_group": "Immm", "property": "plasma frequency and Fermi velocity", "method": {"name": "r²SCAN", "program": "The DFT code and BoltzTraP2 26.3.1", "known_error": "In our tests on 28 metals, its plasma frequencies missed the measured ones by 13% in the median and were mostly too high, most of all in the magnets Fe and FeSn, at 1.7 and 2.6 times the measured."}, "notes": ["BoltzTraP2 interpolated the bands from 1151 irreducible k-points. The sums over the Fermi surface are at 300 K, without spin–orbit coupling. The plasma frequency is Drude's, unscreened. All electrons are taken to have one mean free path λ, which isn't calculated. Correlations that make electrons heavier are left out."], "structure": {"cell": {"a": 4.109, "b": 7.122, "c": 14.211}, "sites": [["Y", "2a", 0, 0, 0], ["Y", "4j", 0.5, 0, 0.3758], ["Pt", "4h", 0, 0.2009, 0.5], ["Pt", "4i", 0, 0, 0.2152], ["Ga", "8l", 0, 0.3009, 0.3269]], "relaxed_in": "r²SCAN", "starting_structure": "a calculated one from the Alexandria database"}, "values": {"plasma_frequency_eV": 3.99, "rms_fermi_velocity_1e5_m_per_s": 4.67, "resistivity_times_mean_free_path_1e-16_ohm_m2": 16.0, "lowest_plasma_frequency_eV": 3.43, "highest_plasma_frequency_eV": 4.85, "resistivity_times_mean_free_path_along_best_axis_1e-16_ohm_m2": 11.1, "resistivity_times_mean_free_path_along_worst_axis_1e-16_ohm_m2": 20.9}, "ground_state": {"method": "r²SCAN", "program": "dft", "energy_above_hull_meV_per_atom": 20, "magnetic_order": "none"}, "notes_on_the_results": {"notes": ["The plasma frequency is 4.85 eV along a, 3.54 along c and 3.43 along b, with a root mean square of 3.99. On their own k-mesh, these sums have 0.53 states per eV and atom at the Fermi level.", "The resistivity times λ is 11.1 × 10⁻¹⁶ Ω m² along a, 19.9 along c and 20.9 along b, with a harmonic mean of 16.0."]}, "run_times": {"this_property": ["r²SCAN single point with band energies, 7 runs (11 atoms, 240 k-points): from 11 s (bands at 77 k-points) to 39 s (bands at 1,151 k-points) on 16 vCPUs (AMD EPYC), summing to 2.6 min.", "BoltzTraP2, band interpolation and Boltzmann transport, 4 runs (11 atoms, 7 bands): from 7 s (77 irreducible k-points) to 16 s (1,151 irreducible k-points) on 4 vCPUs (AMD EPYC), summing to 38 s.", "Together these used 45 vCPU-minutes."]}}